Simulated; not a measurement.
{"series": "In in silicides, on a metal's site", "what_changes": "the host", "about": "These values are gathered from the members' own records, and the series may have further members that aren't given here. A pair of members is compared in the methods that have both. The methods disagree on it if two put it in opposite orders, each by more than any stated margin, and it's otherwise too close to tell if one is within that margin. Signs are counted likewise. A percentage is null where the mean size is within the margin. Agreement between methods doesn't show that they're right.", "quantities": [{"quantity": "the solution energy from the guest's element, with the replaced atom going to its own pure element, in eV", "methods_and_checks": [{"for": ["C49 TiSi₂ (Ti site)", "TiSi (Ti site)", "TiSi₂ (Ti site)", "Ti₅Si₃ (Ti site)", "CoSi₂ (Co site)", "NiSi (Ni site)", "NiSi₂ (Ni site)", "Ni₂Si (Ni site)", "Ni₃Si (Ni site)", "ZrSi₂ (Zr site)", "NbSi₂ (Nb site)", "MoSi₂ (Mo site)", "Mo₃Si (Mo site)", "CsCl-type RuSi (Ru site)", "RhSi (Rh site)", "Pd₂Si (Pd site)", "TaSi₂ (Ta site)", "WSi₂ (W site)", "IrSi (Ir site)"], "about": "Calculated in the DFT code at 0 K, at r²SCAN's structures, which began from a learned potential's search. The other methods are single points. These solution energies haven't been checked against measurements."}, {"for": ["VSi₂ (V site)", "CoSi (Co site)"], "about": "The other methods are single points. These solution energies haven't been checked against measurements."}], "members": [{"member": "C49 TiSi₂ (Ti site)", "r²SCAN": 5.92, "PBEsol": 5.74, "RPBE": 5.53, "optB86b-vdW": 5.64}, {"member": "TiSi (Ti site)", "r²SCAN": 4.28, "PBEsol": 4.13, "RPBE": 4.11, "optB86b-vdW": 4.15}, {"member": "TiSi₂ (Ti site)", "r²SCAN": 4.4, "PBEsol": 4.29, "RPBE": 4.25, "optB86b-vdW": 4.24}, {"member": "Ti₅Si₃ (Ti site)", "r²SCAN": 1.9, "PBEsol": 1.79, "RPBE": 1.93, "optB86b-vdW": 1.84}, {"member": "VSi₂ (V site)"}, {"member": "CoSi (Co site)"}, {"member": "CoSi₂ (Co site)", "r²SCAN": 3.97, "PBEsol": 4.17, "RPBE": 4.03, "optB86b-vdW": 4.12}, {"member": "NiSi (Ni site)", "r²SCAN": 4.04, "PBEsol": 3.98, "RPBE": 3.9, "optB86b-vdW": 3.93}, {"member": "NiSi₂ (Ni site)", "r²SCAN": 5.69, "PBEsol": 5.28, "RPBE": 4.88, "optB86b-vdW": 4.95}, {"member": "Ni₂Si (Ni site)", "r²SCAN": 3.02, "PBEsol": 3.04, "RPBE": 2.96, "optB86b-vdW": 2.99}, {"member": "Ni₃Si (Ni site)", "r²SCAN": 1.95, "PBEsol": 1.92, "RPBE": 1.91, "optB86b-vdW": 1.86}, {"member": "ZrSi₂ (Zr site)", "r²SCAN": 5.2, "PBEsol": 5.19, "RPBE": 4.98, "optB86b-vdW": 5.07}, {"member": "NbSi₂ (Nb site)", "r²SCAN": 4.88, "PBEsol": 4.57, "RPBE": 4.66, "optB86b-vdW": 4.57}, {"member": "MoSi₂ (Mo site)", "note": "Its own record lists a doubt.", "r²SCAN": 5.64, "PBEsol": 5.29, "RPBE": 5.32, "optB86b-vdW": 5.21}, {"member": "Mo₃Si (Mo site)", "r²SCAN": 3.27, "PBEsol": 3.27, "RPBE": 3.32, "optB86b-vdW": 3.28}, {"member": "CsCl-type RuSi (Ru site)", "note": "Its own record lists a doubt.", "r²SCAN": 5.62, "PBEsol": 5.23, "RPBE": 5.21, "optB86b-vdW": 5.16}, {"member": "RhSi (Rh site)", "r²SCAN": 2.99, "PBEsol": 3.1, "RPBE": 3.01, "optB86b-vdW": 2.9}, {"member": "Pd₂Si (Pd site)", "r²SCAN": 1.21, "PBEsol": 1.25, "RPBE": 1.24, "optB86b-vdW": 1.26}, {"member": "TaSi₂ (Ta site)", "r²SCAN": 5.1, "PBEsol": 4.77, "RPBE": 4.83, "optB86b-vdW": 4.76}, {"member": "WSi₂ (W site)", "note": "Its own record lists a doubt.", "r²SCAN": 5.53, "PBEsol": 5.23, "RPBE": 5.22, "optB86b-vdW": 5.14}, {"member": "IrSi (Ir site)", "r²SCAN": 1.81, "PBEsol": 1.93, "RPBE": 1.88, "optB86b-vdW": 1.72}]}, {"quantity": "the migration barrier of the guest and a vacancy as a pair, along the easiest direction, in eV"}, {"quantity": "the activation energy at a fixed concentration of vacancies, in eV"}, {"quantity": "the binding energy of the lowest pair of the guest and a vacancy, positive where they attract, in eV"}]}